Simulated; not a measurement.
{"material": "amorphous SiO₂/largely crystalline HfO₂ with an oxide layer of 50% Be and 50% La, at 3.6×10¹⁴ cations/cm²", "family": "thinner and thicker dipole layers between amorphous silica and largely crystalline hafnia", "design": {"dopant": "La", "codopant": "Be", "share": 50, "cations": 4}, "added_cations_1e14_per_cm2": {"Be": 1.81, "La": 1.81}, "method": "Learned potentials made this structure. NEP89 quenched the two films, and PET-MAD relaxed them, and then, with every mass set to 25 u, melted the middle of the stack at 5000 K, held it at 3200 K for 4.5 ps, cooled it to 1400 K in 9 ps and then to 100 K, and relaxed it. r²SCAN at 500 eV (PAW, Γ point, dipole correction) then relaxed it for up to 12 steps, towards 0.12 eV/Å. Atoms tagged 0 stayed where the potentials put them, and those tagged 2 moved as one body. The undoped stacks' and crystalline oxides' values were calculated beforehand in the DFT code, with the same PAW files. A threshold shift is the vacuum step of a blank, which is the same stack with a layer of HfO₂, less this stack's. The blank's layer has as many cations as this one. What HSE06 adds to the blank is taken from a blank with eight. No cell was tested for whether bonds still join the silica to the hafnia.", "check_against_measurements": "At this dose the method failed its check. With La, Al and Y, mean shifts from the blank were 0.165 V off, where predicting no shift gives 0.166, though the three came out in the measured order. From the stack with no layer, which wasn't the check's zero, they were 0.05 V off. The measured values were interpolated or scaled from other doses, and the other elements and quantities are unchecked at this one. No measured shift was compared for Be. Measured with La alone, in other stacks: −55 mV for each 10¹⁴/cm² (Suarez-Segovia et al., IEEE Electron Device Letters), and −0.35 V from a cap of unknown dose (Sato et al., VLSI Symposium 2008).", "limits": "There is no silicon channel, gate metal or fixed charge, and the layer was put at the interface by hand. The potentials have no explicit long-range electrostatics. PET-MAD's energies favour large dipoles more than r²SCAN's do, so it probably exaggerates differences between layers. The slab's free faces can set its gap. The melt's height is fixed by an assumed volume for each oxide, which the added thickness mostly repeats.", "note": "This is one small glass. Its step scatters from glass to glass by 0.6 to 1.2 V, depending on the layer, so only the mean of many is a prediction. A state's shares are as the DFT code divides it among the atoms, and another division would give other shares.", "zero_of_the_shifts": "The blank only adds HfO₂ to HfO₂, which should shift nothing, yet its vacuum step lies 0.21 ± 0.05 V from that of the stack with no layer, for an unknown cause. So the zero of these shifts is unsure by about that much, and those from the blank were mostly more negative than the measured ones.", "threshold_shift_of_all_cells_V": {"mean": -0.301, "standard_error": 0.077, "cells": 127, "mean_from_the_stack_with_no_layer": -0.089}, "r2SCAN": {"vacuum_step_hafnia_less_silica_eV": -1.351, "slab_gap_eV": 4.03, "highest_filled_state_shares": {"O": 0.94, "Si": 0.03, "Hf": 0.0, "Be": 0.02, "La": 0.01}, "lowest_empty_state_shares": {"O": 0.41, "Si": 0.0, "Hf": 0.59, "Be": 0.0, "La": 0.0}, "threshold_shift_V": 0.037, "largest_force_left_eV_per_angstrom": 0.091, "dopants": {"Be": {"effective_coordination_number": 3.28, "oxygen_bond_angstrom": 1.598, "share_of_its_oxygens_on_Si": 0.57, "share_of_its_oxygens_on_Hf": 0.57}, "La": {"effective_coordination_number": 4.31, "oxygen_bond_angstrom": 2.377, "share_of_its_oxygens_on_Si": 0.5, "share_of_its_oxygens_on_Hf": 0.75}}, "Si_O_Si_bridges": 42, "oxygens_on_one_Si": 12, "O_O_bonds": 0}, "structure_from_the_learned_potentials": {"cell_angstrom": [10.5, 10.5, 27.0], "elements": "O Si O Si O O O Si Si Si Si O O O O O O O Si O O O O O O O O Si Si O O O Si Si Si Si O O O O O Si O Si Si O O Si O O O Si Si Si O O Si O O O O O O O O O O Si Si O O Si O O O O Hf O Hf O Hf O O O O O O O Hf O O O O Hf O Hf Hf Hf Hf Hf O O O O O O O O Hf Hf O O O O O O O O Hf Hf O O Hf O Hf O O Hf O Hf O Hf O O Hf O Hf O Hf Hf O Hf O O Be O O Be O O La La O", "tags": "111000110111011110001100110111010010110011110001111000000001000001000001122112111111121221121221221122221211112111222112122222222112112122121122111111111", "positions_angstrom": [[5.291, 1.353, 16.209], [4.107, 0.93, 11.977], [6.774, 2.594, 9.732], [8.991, 2.382, 6.174], [5.299, 9.043, 7.074], [9.316, 6.219, 5.088], [3.212, 1.542, 10.661], [9.465, 1.671, 10.921], [4.609, 7.704, 7.657], [0.407, 4.521, 10.209], [6.733, 2.583, 11.358], [1.717, 10.093, 9.877], [9.418, 9.768, 7.436], [10.293, 3.063, 10.722], [7.157, 5.506, 9.718], [2.913, 6.864, 11.352], [4.126, 5.217, 9.536], [3.86, 3.095, 7.962], [1.38, 1.75, 6.533], [6.755, 5.609, 5.081], [1.759, 4.222, 9.374], [4.509, 7.726, 9.269], [10.026, 8.776, 5.088], [5.055, 3.831, 5.822], [6.539, 4.114, 11.875], [8.817, 1.031, 9.596], [8.08, 2.36, 7.528], [4.161, 6.607, 10.396], [8.188, 7.01, 13.605], [6.933, 6.616, 14.526], [10.437, 7.407, 7.286], [8.252, 2.166, 11.932], [5.292, 5.45, 5.755], [2.692, 6.386, 6.106], [2.632, 0.795, 9.306], [8.342, 5.941, 8.714], [5.404, 6.49, 11.451], [7.913, 6.386, 12.107], [0.071, 2.704, 6.447], [8.96, 0.892, 5.47], [9.751, 5.374, 9.417], [1.841, 10.364, 16.122], [0.733, 5.228, 11.646], [0.517, 9.597, 10.836], [9.948, 10.167, 5.938], [8.339, 5.241, 7.273], [8.464, 3.611, 5.255], [7.53, 1.539, 8.768], [10.348, 0.463, 11.49], [0.811, 8.686, 12.126], [5.651, 1.514, 11.78], [4.161, 2.634, 6.44], [5.199, 0.071, 7.589], [8.218, 5.172, 5.654], [0.951, 0.298, 5.935], [2.693, 2.35, 5.768], [10.4, 7.28, 5.655], [2.547, 5.174, 7.199], [3.906, 0.121, 8.567], [10.131, 8.721, 9.771], [8.208, 7.57, 8.555], [5.4, 6.366, 7.122], [3.919, 6.022, 5.071], [6.625, 0.3, 8.296], [1.715, 1.569, 8.097], [3.749, 1.438, 13.455], [4.995, 1.237, 6.462], [9.597, 8.398, 8.286], [3.162, 4.442, 8.526], [3.12, 7.67, 7.0], [1.366, 6.71, 5.254], [6.76, 5.62, 11.283], [5.436, 4.401, 16.35], [1.826, 9.715, 21.924], [1.827, 6.218, 21.929], [0.813, 2.751, 14.456], [3.99, 4.48, 17.81], [1.824, 2.715, 21.925], [6.382, 9.96, 16.334], [0.16, 4.617, 16.208], [3.972, 1.089, 17.785], [2.671, 4.498, 16.213], [2.84, 2.713, 17.986], [5.372, 6.176, 18.217], [2.734, 9.768, 17.408], [4.231, 4.468, 19.915], [8.724, 8.535, 13.701], [9.48, 4.473, 19.914], [2.976, 7.966, 21.5], [5.834, 7.961, 16.513], [8.176, 9.414, 17.331], [9.484, 7.965, 19.916], [0.482, 0.747, 16.445], [2.973, 0.966, 21.497], [6.751, 0.968, 20.112], [1.594, 6.22, 16.562], [0.39, 9.716, 20.395], [5.641, 6.217, 20.4], [4.121, 7.9, 17.668], [9.517, 7.991, 17.797], [9.477, 0.972, 19.912], [1.506, 4.468, 20.11], [9.517, 9.72, 21.863], [9.515, 2.72, 21.865], [8.207, 6.35, 17.654], [9.518, 6.217, 21.871], [4.063, 9.816, 11.947], [0.207, 6.19, 18.261], [0.242, 8.13, 14.028], [9.326, 4.48, 17.736], [6.755, 4.469, 20.109], [7.969, 4.297, 16.126], [0.121, 2.736, 18.056], [9.591, 6.279, 14.04], [4.227, 0.967, 19.915], [7.078, 6.217, 21.928], [4.268, 9.718, 21.873], [5.315, 9.887, 18.114], [6.765, 2.764, 16.767], [8.222, 0.968, 21.497], [10.496, 9.704, 18.371], [4.268, 6.215, 21.868], [8.227, 7.966, 21.499], [1.51, 7.967, 20.109], [2.973, 4.465, 21.499], [7.074, 2.719, 21.926], [6.758, 7.966, 20.111], [5.637, 2.718, 20.399], [7.076, 9.716, 21.926], [9.349, 0.86, 17.726], [1.682, 6.74, 13.7], [5.638, 9.716, 20.4], [8.165, 2.713, 18.172], [2.857, 1.163, 15.871], [0.388, 2.718, 20.396], [4.954, 9.887, 14.866], [8.225, 4.468, 21.498], [1.502, 0.967, 20.108], [1.395, 2.873, 16.336], [0.39, 6.218, 20.399], [5.384, 2.715, 18.319], [6.64, 6.049, 16.432], [4.233, 7.973, 19.918], [4.264, 2.717, 21.867], [1.714, 6.331, 12.171], [2.857, 6.235, 18.152], [0.169, 7.745, 16.137], [4.213, 0.869, 14.796], [7.834, 1.074, 16.234], [3.174, 7.421, 15.98], [9.979, 4.056, 13.557], [3.73, 8.335, 13.567], [1.682, 9.482, 14.784]]}, "structure_after_r2SCAN": {"cell_angstrom": [10.5, 10.5, 27.0], "elements": "O Si O Si O O O Si Si Si Si O O O O O O O Si O O O O O O O O Si Si O O O Si Si Si Si O O O O O Si O Si Si O O Si O O O Si Si Si O O Si O O O O O O O O O O Si Si O O Si O O O O Hf O Hf O Hf O O O O O O O Hf O O O O Hf O Hf Hf Hf Hf Hf O O O O O O O O Hf Hf O O O O O O O O Hf Hf O O Hf O Hf O O Hf O Hf O Hf O O Hf O Hf O Hf Hf O Hf O O Be O O Be O O La La O", "tags": "111000110111011110001100110111010010110011110001111000000001000001000001122112111111121221121221221122221211112111222112122222222112112122121122111111111", "positions_angstrom": [[5.139, 1.603, 15.787], [4.062, 1.15, 11.817], [6.83, 2.628, 9.704], [8.991, 2.382, 6.174], [5.299, 9.043, 7.074], [9.316, 6.219, 5.088], [3.2, 1.741, 10.505], [9.491, 1.65, 10.903], [4.609, 7.704, 7.657], [0.387, 4.513, 10.19], [6.795, 2.631, 11.319], [1.755, 10.136, 9.815], [9.418, 9.768, 7.436], [10.266, 3.043, 10.611], [7.078, 5.479, 9.603], [2.874, 6.779, 11.358], [4.142, 5.186, 9.532], [3.86, 3.095, 7.962], [1.38, 1.75, 6.533], [6.755, 5.609, 5.081], [1.752, 4.256, 9.37], [4.456, 7.706, 9.271], [10.026, 8.776, 5.088], [5.055, 3.831, 5.822], [6.712, 4.177, 11.863], [8.811, 0.984, 9.602], [8.08, 2.36, 7.528], [4.12, 6.568, 10.382], [8.058, 7.303, 13.263], [6.723, 6.989, 14.094], [10.437, 7.407, 7.286], [8.272, 2.137, 11.914], [5.292, 5.45, 5.755], [2.692, 6.386, 6.106], [2.649, 0.847, 9.256], [8.342, 5.941, 8.714], [5.376, 6.464, 11.415], [7.931, 6.544, 11.813], [0.071, 2.704, 6.447], [8.96, 0.892, 5.47], [9.727, 5.38, 9.421], [1.692, 10.559, 15.762], [0.644, 5.235, 11.627], [0.571, 9.625, 10.749], [9.948, 10.167, 5.938], [8.339, 5.241, 7.273], [8.464, 3.611, 5.255], [7.549, 1.526, 8.762], [10.389, 0.446, 11.465], [0.988, 8.671, 11.969], [5.65, 1.637, 11.732], [4.161, 2.634, 6.44], [5.199, 0.071, 7.589], [8.218, 5.172, 5.654], [0.951, 0.298, 5.935], [2.693, 2.35, 5.768], [10.4, 7.28, 5.655], [2.547, 5.174, 7.199], [3.906, 0.121, 8.567], [10.157, 8.725, 9.749], [8.208, 7.57, 8.555], [5.4, 6.366, 7.122], [3.919, 6.022, 5.071], [6.625, 0.3, 8.296], [1.715, 1.569, 8.097], [3.634, 1.764, 13.219], [4.995, 1.237, 6.462], [9.597, 8.398, 8.286], [3.162, 4.442, 8.526], [3.12, 7.67, 7.0], [1.366, 6.71, 5.254], [6.752, 5.661, 11.165], [5.296, 4.653, 15.906], [1.654, 9.947, 21.479], [1.654, 6.449, 21.483], [0.511, 2.866, 14.112], [3.834, 4.71, 17.359], [1.652, 2.946, 21.48], [6.241, 10.201, 15.93], [0.023, 4.821, 15.774], [3.824, 1.337, 17.38], [2.542, 4.677, 15.742], [2.685, 2.952, 17.583], [5.228, 6.396, 17.78], [2.588, 9.963, 17.04], [4.059, 4.699, 19.47], [8.656, 8.809, 13.242], [9.308, 4.705, 19.469], [2.804, 8.198, 21.055], [5.72, 8.21, 16.15], [8.05, 9.63, 16.857], [9.312, 8.197, 19.47], [0.332, 0.94, 16.049], [2.801, 1.197, 21.052], [6.579, 1.2, 19.666], [1.487, 6.424, 16.023], [0.218, 9.947, 19.95], [5.469, 6.449, 19.954], [3.982, 8.137, 17.258], [9.37, 8.212, 17.386], [9.305, 1.204, 19.467], [1.334, 4.699, 19.665], [9.345, 9.951, 21.418], [9.343, 2.951, 21.42], [8.057, 6.57, 17.176], [9.346, 6.449, 21.425], [3.989, 10.047, 11.754], [0.04, 6.394, 17.812], [0.102, 8.325, 13.763], [9.178, 4.727, 17.292], [6.583, 4.7, 19.664], [7.844, 4.52, 15.606], [-0.047, 2.947, 17.612], [9.362, 6.565, 13.9], [4.055, 1.198, 19.47], [6.906, 6.448, 21.483], [4.096, 9.95, 21.427], [5.178, 10.145, 17.702], [6.614, 3.015, 16.315], [8.05, 1.199, 21.051], [10.326, 9.937, 17.943], [4.096, 6.446, 21.423], [8.055, 8.198, 21.054], [1.338, 8.198, 19.664], [2.801, 4.696, 21.054], [6.902, 2.951, 21.481], [6.586, 8.197, 19.666], [5.465, 2.95, 19.953], [6.904, 9.947, 21.48], [9.199, 1.085, 17.291], [1.464, 6.765, 13.696], [5.466, 9.948, 19.954], [7.992, 2.996, 17.725], [2.697, 1.364, 15.52], [0.216, 2.949, 19.95], [4.778, 10.106, 14.527], [8.053, 4.699, 21.053], [1.33, 1.198, 19.663], [1.246, 3.068, 15.915], [0.218, 6.45, 19.954], [5.23, 2.953, 17.874], [6.477, 6.309, 15.992], [4.06, 8.204, 19.472], [4.092, 2.948, 21.422], [1.642, 6.278, 12.184], [2.706, 6.453, 17.664], [0.111, 8.042, 15.809], [4.098, 1.104, 14.506], [7.689, 1.319, 15.811], [3.113, 7.65, 15.556], [9.587, 4.26, 13.454], [3.592, 8.494, 13.271], [1.566, 9.699, 14.415]]}, "run_times": ["melt and quench of 2 cells with the learned potential PET-MAD, 64 runs (153 atoms): 1,815 to 4,744 s each on 4 vCPUs (AMD EPYC, Intel Xeon).", "r²SCAN relaxation, 127 runs (153 atoms): 96 to 649 s each on 16 vCPUs (AMD EPYC, Intel Xeon).", "HSE06 single point, 4 runs (153 atoms): 370 to 755 s each on 16 vCPUs (AMD EPYC, Intel Xeon)."]}